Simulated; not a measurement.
{"formula": "MgZr4Pd5", "space_group": "P4/mmm", "property": "Bader charges", "method": {"name": "r²SCAN, with Bader's analysis of the density", "program": "our DFT code", "known_error": "In our tests on over 100 crystals, our DFT code's and VASP's mean charges of an element differed by 0.01 e in the median, and by about 0.3 e at most, in perchlorates, where our DFT code's match a calculation with all the electrons."}, "notes": ["Sites are numbered by element in the order of the structure's list, and are given only where an element's atoms differ by 0.05 e or more.", "A Bader charge is not an oxidation state: in a salt it's usually smaller, and in an alloy it also counts how the atoms share the space.", "Our own script averages the atoms' charges, and gives any maximum of the density on a bond between two like atoms of a non-metal or metalloid to those atoms.", "Electrons between the atoms, as in an electride, count as an atom's unless the density has a maximum there."], "values": {"mean_charges_e": {"Mg": 1.57, "Zr": 1.54, "Pd": -1.54}, "charges_of_unlike_sites_e": {"Zr1": 1.57, "Zr2": 1.5, "Pd1": -1.51, "Pd2": -1.62, "Pd3": -1.48}, "mean_basin_volumes_Å3": {"Mg": 5.9, "Zr": 14.4, "Pd": 23.5}}, "structure": {"cell": {"a": 3.251, "c": 17.119}, "sites": [["Mg", "1a", 0, 0, 0], ["Zr", "2g", 0, 0, 0.1918], ["Zr", "2g", 0, 0, 0.3975], ["Pd", "1d", 0.5, 0.5, 0.5], ["Pd", "2h", 0.5, 0.5, 0.0944], ["Pd", "2h", 0.5, 0.5, 0.2953]], "relaxed_in": "r²SCAN", "starting_structure": "a calculated one from the Alexandria database"}, "ground_state": {"method": "r²SCAN", "program": "our DFT code", "energy_above_hull_meV_per_atom": 74, "magnetic_order": "none"}, "run_times": {"this_property": ["Our DFT code, r²SCAN single point with Bader charges (10 atoms, 484 k-points): 26 s on 4 vCPUs (AMD EPYC)."]}}